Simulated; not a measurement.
{"formula": "LaScMgIn", "space_group": "F-43m", "property": "Bader charges", "method": {"name": "r²SCAN, with Bader's analysis of the density", "program": "our DFT code", "known_error": "In our tests on over 100 crystals, our DFT code's and VASP's mean charges of an element differed by 0.01 e in the median, and by about 0.3 e at most, in perchlorates, where our DFT code's match a calculation with all the electrons."}, "notes": ["A Bader charge is not an oxidation state: in a salt it's usually smaller, and in an alloy it also counts how the atoms share the space.", "Our own script averages the atoms' charges, and gives any maximum of the density on a bond between two like atoms of a non-metal or metalloid to those atoms.", "Electrons between the atoms, as in an electride, count as an atom's unless the density has a maximum there."], "values": {"mean_charges_e": {"La": 0.91, "Sc": 1.2, "Mg": 0.0, "In": -2.11}, "mean_basin_volumes_Å3": {"La": 27.0, "Sc": 16.6, "Mg": 21.4, "In": 41.5}}, "structure": {"cell": {"a": 7.526}, "sites": [["La", "4a", 0, 0, 0], ["Sc", "4b", 0.5, 0.5, 0.5], ["Mg", "4c", 0.25, 0.25, 0.25], ["In", "4d", 0.75, 0.75, 0.75]], "relaxed_in": "r²SCAN", "starting_structure": "a calculated one from the Alexandria database"}, "ground_state": {"method": "r²SCAN", "program": "our DFT code", "energy_above_hull_meV_per_atom": 69, "magnetic_order": "none"}, "run_times": {"this_property": ["Our DFT code, r²SCAN single point with Bader charges (4 atoms, 2,000 k-points): 12 s on 4 vCPUs (AMD EPYC)."]}}